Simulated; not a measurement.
{"formula": "Hf2V3W", "space_group": "R-3m", "property": "Bader charges", "method": {"name": "r²SCAN, with Bader's analysis of the density", "program": "our DFT code", "known_error": "In our tests on over 100 crystals, our DFT code's and VASP's mean charges of an element differed by 0.01 e in the median, and by about 0.3 e at most, in perchlorates, where our DFT code's match a calculation with all the electrons."}, "notes": ["A Bader charge is not an oxidation state: in a salt it's usually smaller, and in an alloy it also counts how the atoms share the space.", "Our own script averages the atoms' charges, and gives any maximum of the density on a bond between two like atoms of a non-metal or metalloid to those atoms.", "Electrons between the atoms, as in an electride, count as an atom's unless the density has a maximum there.", "The values leave out spin–orbit coupling."], "caution": "The crystal's structure or ground state is in some doubt; see the notes after the results.", "values": {"mean_charges_e": {"Hf": 1.11, "V": -0.09, "W": -1.95}, "mean_basin_volumes_Å3": {"Hf": 15.8, "V": 14.7, "W": 24.4}}, "structure": {"cell": {"a": 5.285, "c": 12.413}, "sites": [["Hf", "6c", 0, 0, 0.3744], ["V", "9d", 0.5, 0, 0.5], ["W", "3a", 0, 0, 0]], "relaxed_in": "r²SCAN", "starting_structure": "a calculated one from the Alexandria database"}, "ground_state": {"method": "r²SCAN", "program": "our DFT code", "energy_above_hull_meV_per_atom": 14, "magnetic_order": "ferrimagnetic", "kind_of_order_is_decided_in_this_method": false}, "notes_on_the_results": {"notes": ["The remaining notes are on the crystal's structure and ground state.", "The magnetic order is undecided, since the lowest states are too close to rank with confidence. DFT often gives a metal weak moments that the real one lacks, so this one's may not be real."]}, "run_times": {"this_property": ["Our DFT code, r²SCAN single point with Bader charges (6 atoms, 1,024 k-points, spin-polarised): 63 s on 16 vCPUs (AMD EPYC)."]}}